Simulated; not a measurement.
{"series": "Core levels after a step on amorphous SiO₂ with 4.1 OH per nm²: first a precursor of Zr binds at O–H and loses NMe₂ as HNMe₂; and in this step the grafted group loses NMe₂ as HNMe₂ to another O–H", "what_changes": "the rest of the precursor", "about": "These values are gathered from the members' own records, and the series may have further members that aren't given here. A pair of members is compared in the methods that have both. The methods disagree on it if two put it in opposite orders, each by more than any stated margin, and it's otherwise too close to tell if one is within that margin. Signs are counted likewise. A percentage is null where the mean size is within the margin. Agreement between methods doesn't show that they're right.", "quantities": [{"quantity": "Zr 3d5/2 binding energy from the clean face's vacuum level, in eV", "methods_and_checks": ["Plane-wave PAW DFT in VASP 6.6.1, as the difference of total energies with and without a core hole, corrected on a surface for the hole's periodic images. Each functional takes the same structure, which r²SCAN+rVV10 in our DFT code relaxed, mostly from a learned potential's proposal. Each element's binding energies are tied to one measured line, so the functionals' agreement on their size shows little, and it's their changes between members that test them. The runs have a frozen core, and on our test molecules r²SCAN's 2p shifts of Al, Si, P and S were on average 6 to 7% larger than all-electron PySCF's, by up to 0.6 eV, and some metals' were off by as large a share or more. A small shift whose initial- and final-state parts nearly cancel can be off by a larger one. A member with unlike atoms of an element gives the sort that its note names. Unless the quantity names an element, that atom can be of another element from one member to the next, as the one that binds comes first. Outside metals each face has its own zero, its vacuum level, so a change of binding energy between faces includes that of their potentials, and spectra wouldn't show it as it stands. Members can differ in their site and coverage, and their own records have the known errors."], "members": [{"member": "Zr(NMe₂)₄", "note": "3d5/2 of Zr in C4H12N2Zr, bonded to 2 N, and to 2 O of the surface; its own record has a doubt; its sort is unchecked against measurements", "r²SCAN": 186.77, "HSE06": 186.78, "PBEsol": 186.45}, {"member": "ZrCp(NMe₂)₃", "note": "3d5/2 of Zr in C7H11NZr, bonded to N and 5 C, and to 2 O of the surface; its sort is unchecked against measurements", "r²SCAN": 187.53, "HSE06": 187.51, "PBEsol": 187.23}], "agreement": {"margin": 0.1, "all methods": {"on_each_member's_sign": {"agree": 2, "disagree": 0}, "on_each_pair's_order": {"agree": 1, "disagree": 0}}, "HSE06 against r²SCAN": {"on_each_member's_sign": {"agree": 2, "disagree": 0}, "on_each_pair's_order": {"agree": 1, "disagree": 0}, "mean_difference": -0.005, "mean_absolute_difference_as_percent_of_the_mean_size": 0.0, "mean_absolute_difference_in_changes_between_members_as_percent_of_their_mean_size": 3.9}, "PBEsol against r²SCAN": {"on_each_member's_sign": {"agree": 2, "disagree": 0}, "on_each_pair's_order": {"agree": 1, "disagree": 0}, "mean_difference": -0.31, "mean_absolute_difference_as_percent_of_the_mean_size": 0.2, "mean_absolute_difference_in_changes_between_members_as_percent_of_their_mean_size": 2.6}}}, {"quantity": "N 1s binding energy from the clean face's vacuum level, in eV", "methods_and_checks": ["Plane-wave PAW DFT in VASP 6.6.1, as the difference of total energies with and without a core hole, corrected on a surface for the hole's periodic images. Each functional takes the same structure, which r²SCAN+rVV10 in our DFT code relaxed, mostly from a learned potential's proposal. Each element's binding energies are tied to one measured line, so the functionals' agreement on their size shows little, and it's their changes between members that test them. The runs have a frozen core, and on our test molecules r²SCAN's 2p shifts of Al, Si, P and S were on average 6 to 7% larger than all-electron PySCF's, by up to 0.6 eV, and some metals' were off by as large a share or more. A small shift whose initial- and final-state parts nearly cancel can be off by a larger one. A member with unlike atoms of an element gives the sort that its note names. Unless the quantity names an element, that atom can be of another element from one member to the next, as the one that binds comes first. Outside metals each face has its own zero, its vacuum level, so a change of binding energy between faces includes that of their potentials, and spectra wouldn't show it as it stands. Members can differ in their site and coverage, and their own records have the known errors."], "members": [{"member": "Zr(NMe₂)₄", "note": "1s of N in C4H12N2Zr, bonded to 2 C and Zr; its own record has a doubt; its sort is unchecked against measurements", "r²SCAN": 403.44, "HSE06": 403.5, "PBEsol": 403.59}, {"member": "ZrCp(NMe₂)₃", "note": "1s of N in C7H11NZr, bonded to 2 C and Zr; its sort is unchecked against measurements", "r²SCAN": 403.85, "HSE06": 403.92, "PBEsol": 404.01}], "agreement": {"margin": 0.1, "all methods": {"on_each_member's_sign": {"agree": 2, "disagree": 0}, "on_each_pair's_order": {"agree": 1, "disagree": 0}}, "HSE06 against r²SCAN": {"on_each_member's_sign": {"agree": 2, "disagree": 0}, "on_each_pair's_order": {"agree": 1, "disagree": 0}, "mean_difference": 0.065, "mean_absolute_difference_as_percent_of_the_mean_size": 0.0, "mean_absolute_difference_in_changes_between_members_as_percent_of_their_mean_size": 2.4}, "PBEsol against r²SCAN": {"on_each_member's_sign": {"agree": 2, "disagree": 0}, "on_each_pair's_order": {"agree": 1, "disagree": 0}, "mean_difference": 0.155, "mean_absolute_difference_as_percent_of_the_mean_size": 0.0, "mean_absolute_difference_in_changes_between_members_as_percent_of_their_mean_size": 2.4}}}, {"quantity": "C 1s binding energy from the clean face's vacuum level, in eV", "methods_and_checks": ["Plane-wave PAW DFT in VASP 6.6.1, as the difference of total energies with and without a core hole, corrected on a surface for the hole's periodic images. Each functional takes the same structure, which r²SCAN+rVV10 in our DFT code relaxed, mostly from a learned potential's proposal. Each element's binding energies are tied to one measured line, so the functionals' agreement on their size shows little, and it's their changes between members that test them. The runs have a frozen core, and on our test molecules r²SCAN's 2p shifts of Al, Si, P and S were on average 6 to 7% larger than all-electron PySCF's, by up to 0.6 eV, and some metals' were off by as large a share or more. A small shift whose initial- and final-state parts nearly cancel can be off by a larger one. A member with unlike atoms of an element gives the sort that its note names. Unless the quantity names an element, that atom can be of another element from one member to the next, as the one that binds comes first. Outside metals each face has its own zero, its vacuum level, so a change of binding energy between faces includes that of their potentials, and spectra wouldn't show it as it stands. Members can differ in their site and coverage, and their own records have the known errors."], "members": [{"member": "Zr(NMe₂)₄", "note": "1s of C in C4H12N2Zr, bonded to 3 H and N; its own record has a doubt; its sort is unchecked against measurements", "r²SCAN": 291.17, "HSE06": 291.19, "PBEsol": 291.13}, {"member": "ZrCp(NMe₂)₃", "note": "1s of C in C7H11NZr, bonded to 3 H and N; its sort is unchecked against measurements", "r²SCAN": 291.29, "HSE06": 291.32, "PBEsol": 291.23}], "agreement": {"margin": 0.1, "all methods": {"on_each_member's_sign": {"agree": 2, "disagree": 0}, "on_each_pair's_order": {"agree": 0, "disagree": 0, "too_close_to_tell": 1}}, "HSE06 against r²SCAN": {"on_each_member's_sign": {"agree": 2, "disagree": 0}, "on_each_pair's_order": {"agree": 1, "disagree": 0}, "mean_difference": 0.025, "mean_absolute_difference_as_percent_of_the_mean_size": 0.0, "mean_absolute_difference_in_changes_between_members_as_percent_of_their_mean_size": 8.3}, "PBEsol against r²SCAN": {"on_each_member's_sign": {"agree": 2, "disagree": 0}, "on_each_pair's_order": {"agree": 0, "disagree": 0, "too_close_to_tell": 1}, "mean_difference": -0.05, "mean_absolute_difference_as_percent_of_the_mean_size": 0.0, "mean_absolute_difference_in_changes_between_members_as_percent_of_their_mean_size": 16.7}}}, {"quantity": "shift from the substrate's own line, of a surface atom that the species has changed, in eV", "methods_and_checks": ["Plane-wave PAW DFT in VASP 6.6.1, as the difference of total energies with and without a core hole, corrected on a surface for the hole's periodic images. Each functional takes the same structure, which r²SCAN+rVV10 in our DFT code relaxed, mostly from a learned potential's proposal. Each element's binding energies are tied to one measured line, so the functionals' agreement on their size shows little, and it's their changes between members that test them. The runs have a frozen core, and on our test molecules r²SCAN's 2p shifts of Al, Si, P and S were on average 6 to 7% larger than all-electron PySCF's, by up to 0.6 eV, and some metals' were off by as large a share or more. A small shift whose initial- and final-state parts nearly cancel can be off by a larger one. A member with unlike atoms of an element gives the sort that its note names. Unless the quantity names an element, that atom can be of another element from one member to the next, as the one that binds comes first. Outside metals each face has its own zero, its vacuum level, so a change of binding energy between faces includes that of their potentials, and spectra wouldn't show it as it stands. Members can differ in their site and coverage, and their own records have the known errors."], "members": [{"member": "Zr(NMe₂)₄", "note": "1s of surface O bonded to Si, and to Zr of the species; its own record has a doubt; its sort is unchecked against measurements", "r²SCAN": -1.49, "HSE06": -1.44, "PBEsol": -1.41}, {"member": "ZrCp(NMe₂)₃", "note": "1s of surface O bonded to Si, and to Zr of the species; its sort is unchecked against measurements", "r²SCAN": -1.22, "HSE06": -1.19, "PBEsol": -1.1}], "agreement": {"margin": 0.1, "all methods": {"on_each_member's_sign": {"agree": 2, "disagree": 0}, "on_each_pair's_order": {"agree": 1, "disagree": 0}}, "HSE06 against r²SCAN": {"on_each_member's_sign": {"agree": 2, "disagree": 0}, "on_each_pair's_order": {"agree": 1, "disagree": 0}, "mean_difference": 0.04, "mean_absolute_difference_as_percent_of_the_mean_size": 3.0, "mean_absolute_difference_in_changes_between_members_as_percent_of_their_mean_size": 7.4}, "PBEsol against r²SCAN": {"on_each_member's_sign": {"agree": 2, "disagree": 0}, "on_each_pair's_order": {"agree": 1, "disagree": 0}, "mean_difference": 0.1, "mean_absolute_difference_as_percent_of_the_mean_size": 7.4, "mean_absolute_difference_in_changes_between_members_as_percent_of_their_mean_size": 14.8}}}]}